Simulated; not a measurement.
{"formula": "Zr4AuC2", "space_group": "Cmcm", "property": "relaxed structure and formation energy", "method": {"name": "r²SCAN", "program": "our DFT code", "known_error": "On alloys and other crystals with few anions or none in our tests, it missed measured formation enthalpies by 0.05 eV per atom and volumes by 1.5% on average. Its competing phases and elements may have used any of our builds. Put on one zero, their energies agreed within 0.13 meV per atom in nine of ten, but about one magnetic run in fifty ended in another state."}, "notes": ["A learned potential took the relaxation's first steps, and DFT finished it. No distortion of lower symmetry was looked for, except any that an order of spins or orbitals brings, so the crystal may be unstable against one.", "The values with spin–orbit coupling rest on a further run, with no atom moved. All the others leave it out. In our tests on six compounds, our DFT code and VASP differed by 0.01 eV per atom on average in the coupling's effect on the formation energy.", "The hull is built from a list of measured and predicted phases of these elements, in the same method. Most of those were relaxed by a learned potential and then loosely by DFT, which in a few left the potential's cell as it was.", "In our tests the cohesive energies of 22 transition metals missed by 0.4 eV per atom on average, and a compound carries its elements' errors in proportion.", "The states at the Fermi level are averaged over about 0.1 eV.", "A label such as Zr1 counts that element's sites, in the structure's order.", "The formation energy is relative to ω-Zr (lower in r²SCAN than its usual form), fcc Au and graphite.", "Our list of phases has no other structure of this formula, so none was compared."], "values": {"formation_energy_eV_per_atom": -0.796, "energy_above_hull_meV_per_atom": 38, "cohesive_energy_eV_per_atom": 6.71, "band_gap_eV": 0.0, "states_at_fermi_level_per_eV_per_atom": 0.55, "unenhanced_sommerfeld_coefficient_mJ_per_K2_per_mol_of_atoms": 1.29, "density_g_per_cm3": 8.28, "volume_Å3_per_atom": 16.79, "magnetic_order": "none", "formation_energy_with_spin_orbit_eV_per_atom": -0.814, "band_gap_with_spin_orbit_eV": 0.0, "states_at_fermi_level_with_spin_orbit_per_eV_per_atom": 0.54, "dimensions_of_bonding": 3, "is_polar": false, "nearest_neighbours_Å": {"Zr–C": 2.3, "Zr–Au": 2.74}, "neighbours": {"Zr1": "4 C at 2.41 Å, 12 Zr at 3.26 to 3.58 Å and 2 Au at 3.27 Å", "Zr2": "2 C at 2.40 Å (148° apart), 2 Au at 2.74 Å and 10 Zr (4 at 3.22, 2 at 3.41 and 4 at 3.58 Å) [1 more Au at 3.57 Å]", "Zr3": "3 C (1 at 2.30 and 2 at 2.31 Å), 2 Au at 2.84 Å and 10 Zr at 3.09 to 3.48 Å", "Au": "8 Zr (2 at 2.74, 4 at 2.84 and 2 at 3.27 Å)", "C": "6 Zr at 2.30 to 2.41 Å [CZr₆ octahedron, angles 84 to 96°]"}, "shortest_distances_of_other_pairs_Å": {"Au–Au": 3.41}, "lowest_mixture_of_other_formulas": [{"formula": "Zr3AuC", "space_group": "Cmcm", "share_of_atoms": 0.571, "formation_energy_eV_per_atom": -0.756, "structure_is_from": "OQMD"}, {"formula": "Zr6C5", "space_group": "C2/m", "share_of_atoms": 0.314, "formation_energy_eV_per_atom": -0.975, "structure_is_from": "Alexandria"}, {"formula": "Zr2AuC", "space_group": "Cmcm", "share_of_atoms": 0.114, "formation_energy_eV_per_atom": -0.834, "structure_is_from": "OQMD"}], "energy_above_that_mixture_meV_per_atom": 38}, "structure": {"cell": {"a": 3.411, "b": 11.42, "c": 12.07}, "sites": [["Zr", "4a", 0, 0, 0], ["Zr", "4c", 0, 0.4223, 0.25], ["Zr", "8f", 0, 0.2625, 0.6059], ["Au", "4c", 0, 0.1098, 0.25], ["C", "8f", 0, 0.364, 0.059]], "relaxed_in": "r²SCAN", "before_relaxation": {"source": "a calculated one from the Alexandria database", "space_group": "Cmcm", "cell": {"a": 3.428, "b": 11.458, "c": 12.12}, "sites": [["Zr", "4a", 0, 0, 0], ["Zr", "4c", 0, 0.4214, 0.25], ["Zr", "8f", 0, 0.2626, 0.6051], ["Au", "4c", 0, 0.1095, 0.25], ["C", "8f", 0, 0.3642, 0.0595]]}}, "notes_on_the_results": {"notes": ["Through its 4 C, Zr1 shares edges with 4 Zr, and corners with 12 Zr (Zr–C–Zr 94 to 176°). Through its 2 C, Zr2 shares corners with 10 Zr (Zr–C–Zr 86 to 166°). Through its 3 C, Zr3 shares edges with 3 Zr, and corners with 9 Zr (Zr–C–Zr 86 to 176°). That count leaves out Au.", "No lower state came from starting with parallel or opposed spins."]}, "run_times": {"relaxation_and_ground_state": ["The learned potential PET-MAD, first guess at the structure, which DFT may not use (14 atoms): 16 s on 4 vCPUs (AMD EPYC).", "Our DFT code, r²SCAN single point, 2 runs (14 atoms): 14 s (180 k-points, light settings) and 31 s (48 k-points, spin-polarised) on 4 vCPUs.", "Our DFT code, r²SCAN single point, 9 runs: from 10 s (14 atoms, 180 k-points, spin-polarised, light settings) to 41 s (28 atoms, 90 k-points, spin-polarised, light settings) on 16 vCPUs (AMD EPYC), summing to 2.7 min.", "Our DFT code, r²SCAN relaxation (14 atoms, 192 k-points, 6 steps): 18 s on 16 vCPUs (AMD EPYC).", "Our DFT code, r²SCAN single point with band energies (14 atoms, 192 k-points, bands at 198 k-points): 18 s on 16 vCPUs (AMD EPYC).", "Our DFT code, r²SCAN single point with density of states (14 atoms, 96 k-points, 768-point k-mesh for the density of states): 14 s on 16 vCPUs (AMD EPYC).", "Our DFT code, r²SCAN+SOC single point with density of states (14 atoms, 96 k-points, 768-point k-mesh for the density of states): 48 s on 16 vCPUs (AMD EPYC).", "Together these used 74 vCPU-minutes."]}}